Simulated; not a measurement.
{"formula": "ZnTiO3", "space_group": "R3c", "property": "surface energy and band edges", "of": {"face": "(0 1 -1 2)", "terminations": ["O, with Zn at 0.33 Å beneath it as cut", "O, with Ti at 0.30 Å beneath it as cut"]}, "method": {"name": "r²SCAN on a slab", "program": "dft"}, "notes": ["The cut breaks 7.2 Ti–O (1.86 Å) and 7.2 Zn–O (2.01 Å) bonds per nm², for the two new faces together.", "The slab's two sides differ, so its energy and stress are their means, and any pair of numbers is in the order of the terminations.", "The slab is bare and stoichiometric. A learned potential (PET-OMat) chose its cut.", "The remaining notes are on the crystal's structure and ground state.", "A real form can lie above another if it is made at high pressure or temperature. DFT can also misrank two forms, as r²SCAN puts rutile above anatase, and hcp Co above bcc.", "In a wide-gap oxide of Ti, V, Nb, Ta, Mo or W, the gap in r²SCAN is typically 0 to 15% below the measured edge of absorption, by our tests."], "caution": "Some of these results are doubtful; see the notes after them.", "structure": {"cell": {"a": 5.084, "c": 13.745}, "sites": [["Zn", "6a", 0, 0, 0], ["Ti", "6a", 0, 0, 0.2206], ["O", "18b", 0.0431, 0.3434, 0.2833]], "relaxed_in": "r²SCAN", "starting_structure": "a calculated one from the Materials Project", "slab": {"atoms": 50, "thickness_A": 18.5, "surface_cell": {"a": 5.08, "b": 5.44, "gamma": 90.0}}}, "values": {"mean_surface_energy_J_per_m2": null, "ionisation_energy_eV": null, "electron_affinity_eV": null}, "ground_state": {"method": "r²SCAN", "program": "dft", "energy_above_hull_meV_per_atom": 35, "magnetic_order": "none"}, "notes_on_the_results": {"notes": ["As cut, the slab has an electric field inside, from a polar cut or from charge that passes between its sides, and it wasn't relaxed. Another termination of this face needn't have one. Such a field tilts a slab's levels, and makes its energy depend on its thickness. So its figures are unreliable, and none is given as a value.", "The remaining notes are on the crystal's structure and ground state.", "Another structure of this formula, one from the Materials Project in space group R-3, lies 26 meV per atom below the crystal."], "on_the_method": {"known_error": "None applies, since it gives no value."}}, "run_times": {"this_property": ["The learned potential PET-OMat, first guess at the structure, which DFT may not use (10 atoms): 9 s on 4 vCPUs (Intel Xeon).", "The learned potential PET-OMat, screening and relaxations of candidate slabs, 5 runs (at most 128 atoms): from 88 s (1 face) to 12 min (13 faces) on 16 vCPUs, summing to 18 min.", "r²SCAN single point, 18 runs: from 25 s (50 atoms, 6 k-points, cell with vacuum) to 23 min (120 atoms, 36 k-points, cell with vacuum) on 16 vCPUs, summing to 59 min.", "r²SCAN single point, 7 runs: from 10 s (10 atoms, 96 k-points) to 80 s (50 atoms, 6 k-points, cell with vacuum) on 4 vCPUs (AMD EPYC), summing to 3.5 min.", "r²SCAN single point (120 atoms, 9 k-points, cell with vacuum): 20 min on 32 vCPUs (Intel Xeon).", "r²SCAN relaxation in a fixed cell, 6 runs (cell with vacuum): from 3.1 min (70 atoms, 9 k-points, 5 steps) to 8.7 min (80 atoms, 8 k-points, 13 steps) on 16 vCPUs, summing to 35 min.", "r²SCAN single point with band energies, 3 runs (12 k-points, cell with vacuum): from 4.3 min (70 atoms, bands at 29 k-points) to 5.1 min (80 atoms, bands at 22 k-points) on 16 vCPUs (AMD EPYC), summing to 14 min.", "r²SCAN single point with band energies (10 atoms, 4×4×4 k-mesh, bands at 1 k-point): 3 s on 4 vCPUs (AMD EPYC).", "HSE06 single point with band energies (10 atoms, 4×4×4 k-mesh, bands at 2 k-points): 11 s on 16 vCPUs (AMD EPYC).", "HSE06 single point, 3 runs (50 atoms, 6 k-points, cell with vacuum): 6.3 to 10 min each on 16 vCPUs (AMD EPYC), summing to 26 min.", "Together these used 52 vCPU-hours.", "These runs were for 6 cuts of its faces together."]}}